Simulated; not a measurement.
{"formula": "Mn3OF5", "space_group": "Cmmm", "property": "band gap", "method": {"name": "HSE06, without phonons or spin–orbit coupling", "program": "dft", "known_error": "In our tests HSE06 left no gap in two magnets that are measured to have one of about 1 eV or more."}, "notes": ["The calculation keeps the crystal's symmetry, so it could miss a gap that needs orbitals or charges to order, or atoms to pair.", "The remaining notes are on the crystal's structure and ground state.", "r²SCAN+U can choose the wrong magnetic order, or give one to a crystal that really has none."], "caution": "The crystal's structure or ground state is in some doubt; see the notes after the results.", "values": {"band_gap_eV": 0.0, "sizes_of_the_largest_moments_within_atomic_spheres_μB": {"Mn": 4.27}}, "structure": {"cell": {"a": 6.956, "b": 20.039, "c": 3.196}, "sites": [["Mn", "2a", 0, 0, 0], ["Mn", "2c", 0.5, 0, 0.5], ["Mn", "4i", 0, 0.3263, 0], ["Mn", "4j", 0, 0.1513, 0.5], ["O", "4i", 0, 0.0933, 0], ["F", "4h", 0.1909, 0, 0.5], ["F", "4i", 0, 0.2205, 0], ["F", "4i", 0, 0.4326, 0], ["F", "8q", 0.1971, 0.3299, 0.5]], "relaxed_in": "r²SCAN+U (U = 1.7 eV on Mn)", "starting_structure": "a calculated one from the Alexandria database"}, "ground_state": {"method": "r²SCAN+U", "program": "dft", "energy_above_hull_meV_per_atom": 27, "band_gap_eV": 0.0, "magnetic_order": "antiferromagnetic", "kind_of_order_is_decided_in_this_method": false}, "notes_on_the_results": {"notes": ["The remaining notes are on the crystal's structure and ground state.", "Another structure of this formula, one from the Materials Project in space group C2/m, lies 5 meV per atom below the crystal.", "The magnetic order is undecided, since the lowest states are too close to rank with confidence.", "The crystal comes out as a metal with its U, which suits insulators: a U favours moments, and an order of charges or orbitals that would open a gap can be missed."]}, "run_times": {"this_property": ["HSE06 single point with band energies, 2 runs (36 atoms, 42 k-points, bands at 10 k-points, spin-polarised): 95 s to 1.8 min each on 32 vCPUs (Intel Xeon).", "PBEsol+U single point, 2 runs (36 atoms, 15 k-points, spin-polarised): 14 to 21 s each on 4 vCPUs (Intel Xeon).", "PBEsol+U search for the lowest filling of the orbitals (36 atoms, 15 k-points, spin-polarised, light settings): 41 s on 4 vCPUs (Intel Xeon).", "Together these used 1.9 vCPU-hours."]}}